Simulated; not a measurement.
{"material": "Mo(110) on Nb-ended NbB₂(0001) (aluminium diboride structure)", "family": "metal films on ceramics with which they would react", "design": {"metal": "Mo(110)", "substrate": "NbB2(0001):Nb"}, "interface": "Mo(110) on Nb-ended NbB₂(0001) (aluminium diboride structure)", "metal_structure": "bcc", "model": "A clean film on a clean face, at 0 K. It is strained to a common cell with at least six of its atoms to a layer, and never to a smaller one or a multiple of that, even where the two lattices match, so it usually meets the face at many different sites. The work of adhesion is the work to part them, or twice the metal's surface energy if that is less. The contact angle follows from it by the Young–Dupré equation.", "method": "r²SCAN+rVV10 with PAW at 450 eV, in the DFT code. The learned potential PET-MAD searched for the face's reconstruction and the film's placing, and DFT relaxed the lowest that it found, with the ceramic's lower half held and the film's outer layers rigid. There is no dipole correction. Each material's crystal and surface energy, and an insulator's band edges, were calculated once beforehand, and aren't among this design's timed runs.", "check_against_measurements": {"summary": "This method failed its check. On 45 pairs that would react, changes in the work of adhesion were 1.3 J/m² from those of liquid drops, mostly read at second hand, where 0.45 was allowed and predicting none gives 0.94. Under half of the large changes had the right sign. The drops' works were divided by 0.78, for temperature. A real drop lies on the products of its reaction, while this film lies on the unreacted crystal. The angle was not scored, and the height and any barrier are unchecked.", "properties": {}}, "work_of_adhesion_J_per_m2": 5.54, "work_to_part_J_per_m2": 5.54, "work_to_part_before_sides_relax_J_per_m2": 5.82, "work_to_part_by_PET_MAD_J_per_m2": 4.92, "given_back_as_sides_relax_J_per_m2": {"film": 0.12, "ceramic": 0.16}, "contact_angle_degrees": 50, "metal_surface_energy_J_per_m2": 3.37, "ceramic_surface_energy_mean_of_both_faces_J_per_m2": 3.32, "first_layer_above_highest_ceramic_atom_angstrom": 2.4, "first_layer_to_nearest_ceramic_atom": {"Mo–B": {"least_angstrom": 4.02, "mean_angstrom": 4.1, "film_atoms": 6, "film_atoms_near_the_least": 6, "near_means_within_angstrom": 0.35}, "Mo–Nb": {"least_angstrom": 2.59, "mean_angstrom": 2.71, "film_atoms": 6, "film_atoms_near_the_least": 6, "near_means_within_angstrom": 0.35}}, "in_the_top_angstrom_of_a_cell_of_the_bare_face": "1 Nb", "area_angstrom2": 41.6, "film_principal_strains": [0.0064, -0.0139], "angle_as_laid_between_film_shortest_in_plane_bond_and_face_shortest_repeat_degrees": 19.1, "k_mesh": [5, 3, 1], "structure_relaxed_by_PET_MAD": {"cell_angstrom": [[-0.0, 5.369, 0.0], [-7.749, -2.684, 0.0], [0.0, 0.0, 28.376]], "elements": ["B", "B", "B", "B", "B", "B", "B", "B", "B", "B", "Nb", "Nb", "Nb", "Nb", "Nb", "B", "B", "B", "B", "B", "B", "B", "B", "B", "B", "Nb", "Nb", "Nb", "Nb", "Nb", "B", "B", "B", "B", "B", "B", "B", "B", "B", "B", "Nb", "Nb", "Nb", "Nb", "Nb", "Mo", "Mo", "Mo", "Mo", "Mo", "Mo", "Mo", "Mo", "Mo", "Mo", "Mo", "Mo", "Mo", "Mo", "Mo", "Mo", "Mo", "Mo", "Mo", "Mo", "Mo", "Mo", "Mo", "Mo"], "positions_angstrom": [[-6.2, 1.789, 5.5], [-3.1, 1.789, 5.5], [-4.65, -0.895, 5.5], [-0.0, 1.789, 5.5], [-1.55, 4.474, 5.5], [-4.65, 0.894, 5.5], [-1.55, 0.894, 5.5], [-3.1, 3.579, 5.5], [-6.199, -1.79, 5.5], [0.0, 3.579, 5.5], [-6.199, -0.0, 7.157], [-3.1, -0.0, 7.157], [-4.65, 2.684, 7.157], [-0.0, 5.368, 7.157], [-1.55, 2.684, 7.157], [-6.199, 1.79, 8.788], [-3.1, 1.79, 8.788], [-4.65, -0.895, 8.788], [-0.0, 1.79, 8.788], [-1.55, 4.474, 8.788], [-4.65, 0.895, 8.788], [-1.55, 0.895, 8.788], [-3.1, 3.579, 8.788], [-6.199, -1.79, 8.788], [0.0, 3.579, 8.788], [-6.198, 0.004, 10.462], [-3.101, 0.0, 10.463], [-4.646, 2.685, 10.462], [0.003, 0.006, 10.461], [-1.55, 2.688, 10.459], [-6.188, 1.798, 12.14], [-3.099, 1.781, 12.144], [-4.659, -0.897, 12.157], [-0.006, 1.805, 12.125], [-1.545, 4.477, 12.143], [-4.657, 0.888, 12.149], [-1.556, 0.902, 12.148], [-3.098, 3.574, 12.135], [-6.185, -1.785, 12.142], [-7.754, 0.908, 12.137], [-6.268, 0.021, 13.725], [-3.108, -0.041, 13.702], [-4.592, 2.657, 13.737], [-7.722, 2.735, 13.671], [-1.558, 2.696, 13.746], [-5.625, 2.747, 16.176], [-2.924, 3.657, 16.168], [-8.122, 1.761, 16.144], [-5.395, 5.399, 16.199], [-2.934, 6.391, 16.168], [-8.085, 4.475, 16.153], [-6.823, 3.61, 18.378], [-4.216, 4.524, 18.394], [-1.642, 5.414, 18.422], [-6.811, 0.92, 18.421], [-4.217, 1.858, 18.421], [-1.638, 2.732, 18.404], [-5.516, 2.728, 20.654], [-2.932, 3.623, 20.654], [-8.099, 1.834, 20.654], [-5.516, 5.413, 20.654], [-2.932, 6.308, 20.654], [-8.099, 4.518, 20.654], [-6.807, 3.623, 22.876], [-4.224, 4.518, 22.876], [-1.641, 5.413, 22.876], [-6.807, 0.939, 22.876], [-4.224, 1.834, 22.876], [-1.641, 2.728, 22.876]]}, "structure_relaxed_by_DFT": {"cell_angstrom": [[-0.0, 5.369, 0.0], [-7.749, -2.684, 0.0], [0.0, 0.0, 28.376]], "elements": ["B", "B", "B", "B", "B", "B", "B", "B", "B", "B", "Nb", "Nb", "Nb", "Nb", "Nb", "B", "B", "B", "B", "B", "B", "B", "B", "B", "B", "Nb", "Nb", "Nb", "Nb", "Nb", "B", "B", "B", "B", "B", "B", "B", "B", "B", "B", "Nb", "Nb", "Nb", "Nb", "Nb", "Mo", "Mo", "Mo", "Mo", "Mo", "Mo", "Mo", "Mo", "Mo", "Mo", "Mo", "Mo", "Mo", "Mo", "Mo", "Mo", "Mo", "Mo", "Mo", "Mo", "Mo", "Mo", "Mo", "Mo"], "positions_angstrom": [[-6.2, 1.789, 5.5], [-3.1, 1.789, 5.5], [-4.65, -0.895, 5.5], [-0.0, 1.789, 5.5], [-1.55, 4.474, 5.5], [-4.65, 0.894, 5.5], [-1.55, 0.894, 5.5], [-3.1, 3.579, 5.5], [-6.199, -1.79, 5.5], [0.0, 3.579, 5.5], [-6.199, -0.0, 7.157], [-3.1, -0.0, 7.157], [-4.65, 2.684, 7.157], [0.0, 5.368, 7.157], [-1.55, 2.684, 7.157], [-6.199, 1.79, 8.788], [-3.1, 1.79, 8.788], [-4.65, -0.895, 8.788], [0.0, 1.79, 8.788], [-1.55, 4.474, 8.788], [-4.65, 0.895, 8.788], [-1.55, 0.895, 8.788], [-3.1, 3.579, 8.788], [-6.199, -1.79, 8.788], [0.0, 3.579, 8.788], [-6.201, 0.001, 10.433], [-3.099, -0.003, 10.434], [-4.647, 2.683, 10.435], [-0.002, 0.003, 10.432], [-1.551, 2.684, 10.438], [-6.192, 1.796, 12.118], [-3.097, 1.778, 12.117], [-4.656, -0.902, 12.134], [-0.007, 1.802, 12.107], [-1.547, 4.474, 12.119], [-4.658, 0.885, 12.12], [-1.553, 0.897, 12.121], [-3.096, 3.569, 12.113], [-6.191, -1.784, 12.124], [-7.754, 0.905, 12.115], [-6.266, 0.021, 13.726], [-3.113, -0.043, 13.698], [-4.595, 2.644, 13.729], [-7.723, 2.734, 13.678], [-1.559, 2.691, 13.739], [-5.59, 2.746, 16.143], [-2.925, 3.66, 16.131], [-8.106, 1.762, 16.114], [-5.409, 5.421, 16.17], [-2.909, 6.387, 16.131], [-8.073, 4.474, 16.119], [-6.801, 3.622, 18.362], [-4.204, 4.526, 18.372], [-1.629, 5.419, 18.389], [-6.803, 0.931, 18.383], [-4.201, 1.856, 18.384], [-1.627, 2.734, 18.366], [-5.503, 2.734, 20.603], [-2.92, 3.629, 20.603], [-8.086, 1.839, 20.603], [-5.503, 5.418, 20.603], [-2.92, 6.313, 20.603], [-8.086, 4.524, 20.603], [-6.794, 3.629, 22.825], [-4.211, 4.524, 22.825], [-1.628, 5.419, 22.825], [-6.794, 0.944, 22.825], [-4.211, 1.839, 22.825], [-1.628, 2.734, 22.825]]}, "notes_on_the_results": {"warnings": ["By PET-MAD's energies of known phases, these two would react, by 0.12 eV an atom. This is their contact before any new phase has grown."]}, "run_times": ["search of a film's placings with PET-MAD (69 atoms): 50 s on 16 vCPUs (AMD EPYC).", "r²SCAN+rVV10 relaxation of a slab, 5 runs (24 to 69 atoms): 40 to 186 s each on 16 vCPUs (Intel Xeon)."]}